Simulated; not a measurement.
{"formula": "Na3Mg2P5O16", "space_group": "P2/c", "property": "spin–orbit splittings at the band edges", "method": {"name": "r²SCAN with spin–orbit coupling", "program": "dft", "known_error": "In our tests on 11 semiconductors with no atom heavier than tellurium, r²SCAN's split-off energies were typically 5% under the measured ones (in Carrier and Wei, arXiv:cond-mat/0403409), while its gaps are usually too narrow, and its spin splittings have had only one test against measurement (Sakano et al., arXiv:1205.3005)."}, "notes": ["The bands, and so the gap, were made self-consistent with spin–orbit coupling, with no atom moved.", "The crystal has an inversion, which with time reversal keeps every level twofold, so no band's spins are split.", "Coordinates of k are in the reciprocal axes of the conventional cell.", "The remaining notes are on the crystal's structure and ground state.", "The gap in r²SCAN is typically 20 to 30% too narrow, by our tests."], "structure": {"cell": {"a": 5.174, "b": 6.85, "c": 18.6, "beta": 90.11}, "sites": [["Na", "2e", 0, 0.0315, 0.25], ["Na", "4g", 0.248, 0.3543, 0.4677], ["Mg", "4g", 0.2304, 0.1779, 0.9085], ["P", "2f", 0.5, 0.7425, 0.25], ["P", "4g", 0.257, 0.4739, 0.63], ["P", "4g", 0.2735, 0.1214, 0.083], ["O", "4g", 0.016, 0.432, 0.891], ["O", "4g", 0.1004, 0.0254, 0.6197], ["O", "4g", 0.1573, 0.2165, 0.0165], ["O", "4g", 0.2884, 0.2993, 0.1438], ["O", "4g", 0.3059, 0.4022, 0.7103], ["O", "4g", 0.3386, 0.1465, 0.8019], ["O", "4g", 0.4478, 0.064, 0.4268], ["O", "4g", 0.4629, 0.3971, 0.5806]], "relaxed_in": "r²SCAN", "starting_structure": "a measured one from the Crystallography Open Database"}, "values": {"r²SCAN_gap_without_the_coupling_eV": 5.66, "r²SCAN_gap_with_the_coupling_eV": 5.66, "valence_top_at": "zone-boundary point k = (0.5, 0.5, 0)", "conduction_bottom_at": "Γ", "valence_spin_splitting_meV": 0, "valence_spin_splitting_coefficient_α_eV_Å": 0, "conduction_spin_splitting_meV": 0, "conduction_spin_splitting_coefficient_α_eV_Å": 0}, "ground_state": {"method": "r²SCAN", "program": "dft", "energy_above_hull_meV_per_atom": 0, "magnetic_order": "none"}, "notes_on_the_results": {"notes": ["Without the coupling, neither edge is a threefold level that lies clear of the other bands, so no split-off energy is given."]}, "run_times": {"this_property": ["r²SCAN+SOC single point with band energies (52 atoms, 16 k-points, with a search for the band edges over many further k-points): 37 s on 16 vCPUs (AMD EPYC)."]}}